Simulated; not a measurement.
{"material": "Ruddlesden–Popper Ba₃Ti₂O₇, as a (001) film at −2% biaxial strain", "wanted": "its permittivity, soft modes and gap, as a capacitor's dielectric", "series": ["Ruddlesden–Popper A₃Ti₂O₇, as a (001) film at −2% biaxial strain: A changes", "Ruddlesden–Popper Baₙ₊₁TiₙO₃ₙ₊₁, as a (001) film at −2% biaxial strain: n changes", "Ruddlesden–Popper Ba₃Ti₂O₇, as a (001) film under biaxial strain: the strain changes", "Ruddlesden–Popper Ba₃M₂O₇, as a (001) film at −2% biaxial strain: M changes"], "method": "Plane-wave PAW DFT in VASP 6.6.1 (a patched build, r10), at 0 K and without spin, in a neutral periodic cell, Ba₆Ti₄O₁₄. It has a cutoff of 600 eV, mostly the GW potentials, a correction for Pulay stress, and 16 k-points, moved a quarter of a step off Γ. The learned potential PET-MAD searched for distortions from 33 shaken starts, and PBEsol relaxed its lowest minimum. Each functional relaxed the atoms and the lattice itself, and went on downhill wherever a vibration at Γ was unstable, alone or with a strain, whose stiffness was taken from the learned potential. So only distortions with this cell's period were tried. The film is a bulk cell with no surfaces, which can stretch and shear out of its plane. Its strain is counted from the stress-free cell's lattice in the same functional, made tetragonal at its own volume, and is positive in tension. Force constants are by central differences: along all 69 directions in PBEsol, and along the soft and polar ones (16 in r²SCAN+rVV10 and 14 in the LDA) in the others, with PBEsol's between the rest. Optical permittivities and Born charges are by perturbation theory, which VASP doesn't have for meta-GGAs. So each permittivity that is labelled r²SCAN+rVV10 has that functional's structure and forces, but PBEsol's optical part and Born charges on that structure. For fields of 1 MV/cm, the atoms are relaxed at fixed strain under the field's forces on their zero-field Born charges, with the symmetry that the field leaves. Gaps are on a finer mesh through Γ. A hybrid's is for the r²SCAN+rVV10 structure, as PBEsol's gap there plus the hybrid's change from it on a coarse mesh. The dielectric-dependent hybrid is PBE0 with its share of exact exchange set to 1 over PBEsol's mean optical permittivity there.", "definitions": "Permittivities are relative and at fixed strain, for one domain with classical ions at 0 K, and have no part from moving walls, hopping defects or carriers. a, b and c are the conventional axes of the ideal Ruddlesden–Popper structure, as this cell deforms them. Where it shears them, values along a, b and c are along the three perpendicular directions that lie nearest to them. A mean is a third of the trace. A numerical range is for every force constant being 0.1 eV/Å² stiffer or softer, and a permittivity is given as over a value where a direction that carries a dipole is too flat to resolve. The permittivity between two fields is the change in electric displacement over the change in field, each applied to the relaxed cell. An axis's soft mode is the lowest transverse vibration that gives at least a tenth of the ions' permittivity along it, or else the one that gives most. Where several give about a tenth, a slight change in the forces can change which that is. Even with no strain, a film's plane can split equal vibrations, and so their share. A negative frequency is an imaginary one. A polar distortion is one that allows a polarisation which the ions on their ideal sites wouldn't, and may be only a dopant's off-centring. Shifts are from the nearest ideal sites, less the anions' mean shift. Their polarisation has no part from the electrons, and includes that of the atoms that move around a dopant or vacancy, which isn't ferroelectricity. Space groups hold within 0.012 Å, and coordinations are Hoppe's effective ones. A cell's framework is the bonds of the cations on Ti's sites, up to 1.3 times each one's mean length. The cell counts as its phase while it keeps most of the ideal framework's bonds, gains few others, and keeps roughly its shape, so it may be tilted, distorted, or rebuilt around a dopant.", "known_errors": ["Against measurements, where the first method is judged by marks that were set beforehand. In these checks alone, a cell with any polar distortion counts as having a 1/ε of 0, since none of the measured crystals is ferroelectric.", "1/ε of titanates and KTaO₃ at room temperature, in r²SCAN+rVV10, PBEsol and the LDA: 5 values are off by a mean 46%, 61% and 32%, or with signs −43%, −61% and −12% (mark 20%). That misses. Scored again afterwards, with each polar cell's own permittivity: 5 values are off by a mean 36%, 42% and 32%, or with signs −33%, −41% and −12%.", "1/ε of rutile, titanates and BaZrO₃ under 50 K, in r²SCAN+rVV10, PBEsol and the LDA: 6 values are off by a mean 32%, 49% and 31%, or with signs −27%, −49% and −2.7% (mark 20%). That misses.", "1/ε between undoped oxides or their axes, in r²SCAN+rVV10, PBEsol and the LDA: 20 changes are off by 23%, 24% and 26% of their mean size (mark 50%); the sign is right in 20, 20 and 20 of 20 (mark 80%). That passes. Scored again afterwards, with each polar cell's own permittivity: 20 changes are off by 24%, 26% and 26% of their mean size; the sign is right in 20, 19 and 20 of 20.", "Whether a crystal, alloy or strained film is ferroelectric when cold, in r²SCAN+rVV10, PBEsol and the LDA: it's right in 17, 15 and 17 of 19 (mark 80%). That passes.", "Anatase's soft mode under strain, with no measurement on strained rutile, in r²SCAN+rVV10, PBEsol and the LDA: 3 changes are off by 113%, 121% and 62% of their mean size (mark 50%); the sign is right in 3, 3 and 3 of 3 (mark 100%). That misses.", "SrTiO₃'s permittivity between ±1 MV/cm at room temperature, from a fit that is probably extrapolated, and which of two directions in rutile a field lowers more, in r²SCAN+rVV10, PBEsol and the LDA: 1 value is off by 39%, 54% and 17%, or with signs 39%, 54% and 17% (mark 30%); the sign is right in 1, 1 and 1 of 1 (mark 100%). That misses.", "Undoped oxides' soft modes at room temperature, in r²SCAN+rVV10, PBEsol and the LDA: 11 values are off by a mean 17%, 27% and 15%, or with signs −14%, −27% and −9% (mark 15%). That misses.", "Lattice constants from rutile to RuO₂, IrO₂ and SnO₂, in r²SCAN+rVV10, PBEsol and the LDA: 6 changes are off by 10%, 17% and 16% of their mean size (mark 20%); the sign is right in 6, 6 and 6 of 6 (mark 100%). That passes.", "Undoped oxides' lattice constants at room temperature, in r²SCAN+rVV10, PBEsol and the LDA: 12 values are off by a mean 0.2%, 0.3% and 1.2%, or with signs −0.2%, −0.3% and −1.2% (mark 0.5%). That passes.", "Undoped oxides' optical permittivity, which for the first method is PBEsol's on its structure, in r²SCAN+rVV10, PBEsol and the LDA: 7 values are off by a mean 15%, 16% and 15%, or with signs 15%, 16% and 15% (mark 10%). That misses.", "Undoped oxides' gaps, mostly optical ones, in HSE06, the dielectric-dependent hybrid, r²SCAN+rVV10, PBEsol and the LDA: 18 values are off by a mean 8%, 6%, 29%, 42% and 40%, or with signs −2.6%, 3.0%, −29%, −42% and −40% (mark 10%); 11 changes are off by 38%, 20%, 38%, 48% and 43% of their mean size (mark 50%); the sign is right in 10, 11, 10, 9 and 10 of 11 (mark 80%). That passes.", "A ferroelectric cell's permittivity is that of one frozen domain. So a dopant or strain that makes it more polar can lower it here, and yet raise it at room temperature, by bringing the Curie point nearer. No such permittivity has a check against measurements.", "A finer k-mesh moved a soft mode's force constant by up to 0.1 eV/Å² in rutile, anatase and SrTiO₃, which is about 3% of a permittivity of 100, and 30% of one of 1,000. Equivalent axes can differ by as much. Four cases were repeated whole on finer meshes, which moved their gaps by under 1%.", "In the first 63 repeats in Quantum ESPRESSO, with other potentials, PBEsol's 1/ε differed by a median 3%. Soft crystals differed more: KTaO₃'s permittivity was about 330 here and 2,500 there, and BaO's 109 and 75.", "The learned potential slightly favours polar forms. Of the first 135 cells that were searched again from another seed, two ended lower, by 1 and 4 meV per formula unit. "], "static_permittivity_normal_to_the_film": {"r²SCAN+rVV10": 34.9, "PBEsol": 35.9, "LDA": 33.4}, "static_permittivity_along_a_b_c": {"r²SCAN+rVV10": [291, 291, 34.9], "PBEsol": [197, 197, 35.9], "LDA": [88.0, 88.0, 33.4]}, "mean_static_permittivity": {"r²SCAN+rVV10": 206, "PBEsol": 143, "LDA": 69.8}, "optical_permittivity_along_a_b_c": {"PBEsol on the r²SCAN+rVV10 structure": [5.86, 5.86, 5.43], "PBEsol": [5.86, 5.86, 5.43], "LDA": [5.89, 5.89, 5.45]}, "normal to the film": {"static_permittivity's_numerical_range": {"r²SCAN+rVV10": [34.3, 35.5], "PBEsol": [35.3, 36.5], "LDA": [32.9, 33.9]}, "permittivity_between_fields_of_±1_MV_per_cm": {"r²SCAN+rVV10": 34.9, "PBEsol": 35.9, "LDA": 33.4}, "polarisation_gained_in_each_field_uC_per_cm2": {"r²SCAN+rVV10": [3.0, 3.0], "PBEsol": [3.09, 3.09], "LDA": [2.87, 2.87]}, "energy_stored_in_each_field_J_per_cm3": {"r²SCAN+rVV10": [1.5, 1.5], "PBEsol": [1.55, 1.55], "LDA": [1.43, 1.43]}}, "soft_mode_along_a_b_c_per_cm": {"r²SCAN+rVV10": [85, 85, 140], "PBEsol": [99, 99, 136], "LDA": [161, 161, 142]}, "its_share_of_the_ions'_permittivity": {"r²SCAN+rVV10": [0.96, 0.96, 0.23], "PBEsol": [0.24, 0.24, 0.21], "LDA": [0.97, 0.97, 0.19]}, "the_cell's_lowest_and_highest_optical_vibration_per_cm": {"PBEsol": [76, 770]}, "gap_eV": {"r²SCAN+rVV10": 2.38, "PBEsol": 1.98, "LDA": 1.95, "HSE06": 3.49, "dielectric-dependent hybrid": 3.55}, "dielectric-dependent_hybrid's_share_of_exact_exchange": 0.175, "space_group": {"r²SCAN+rVV10": "I4/mmm", "PBEsol": "I4/mmm", "LDA": "I4/mmm"}, "a_b_c_A": {"r²SCAN+rVV10": [3.93, 3.93, 21.509], "PBEsol": [3.915, 3.915, 21.424], "LDA": [3.868, 3.868, 21.274]}, "angles_deg": {"r²SCAN+rVV10": [90.0, 90.0, 90.0], "PBEsol": [90.0, 90.0, 90.0], "LDA": [90.0, 90.0, 90.0]}, "volume_per_formula_unit_A3": {"r²SCAN+rVV10": 166.1, "PBEsol": 164.16, "LDA": 159.16}, "mean_polar_shift_of_Ti_along_a_b_c_A": {"r²SCAN+rVV10": [0.0, 0.0, 0.0], "PBEsol": [0.0, 0.0, 0.0], "LDA": [0.0, 0.0, 0.0]}, "mean_angle_at_the_anions_that_join_octahedra_deg": {"r²SCAN+rVV10": 179.5, "PBEsol": 179.4, "LDA": 179.5}, "as_a_film": {"normal_along_a_b_c": [0.0, 0.0, 1.0], "mean_stress_in_the_plane_GPa": {"r²SCAN+rVV10": -4.8, "PBEsol": -4.9, "LDA": -6.6}, "energy_over_the_stress-free_cell_meV_per_formula_unit": {"r²SCAN+rVV10": 89.7, "PBEsol": 90.1, "LDA": 123.0}}, "what_explains_them_in_r²SCAN+rVV10": {"by_element": {"Ba": {"mean_bond_A": 2.783, "shortest_bond_A": 2.756, "coordination": 10.0, "largest_shift_A": 0.02, "mean_PBEsol_born_charge_along_a_b_c_e": [2.76, 2.76, 2.82]}, "Ti": {"mean_bond_A": 1.974, "shortest_bond_A": 1.958, "coordination": 6.0, "largest_shift_A": 0.01, "mean_PBEsol_born_charge_along_a_b_c_e": [7.12, 7.12, 5.46]}, "O": {"largest_shift_A": 0.11, "mean_PBEsol_born_charge_along_a_b_c_e": [-3.22, -3.22, -2.77]}}, "framework's_bonds": {"ideal": 24, "lost": 0, "new": 0}, "valence_edge": {"over_the_mean_potential_at_the_oxygen_cores_eV": 121.88, "elements'_shares": {"O": 0.97}}, "conduction_edge": {"over_the_mean_potential_at_the_oxygen_cores_eV": 124.27, "elements'_shares": {"Ti": 0.96}}}, "changes": {"from": "Ruddlesden–Popper Ba₃Ti₂O₇, as a (001) film at 0% biaxial strain", "1000 over the static permittivity normal to the film": {"r²SCAN+rVV10": -7.6, "PBEsol": -7.0, "LDA": -6.5, "methods_agree_on_the_sign": "yes"}, "1000 over the mean static permittivity": {"r²SCAN+rVV10": -15.9, "PBEsol": -10.4, "LDA": 8.7, "methods_agree_on_the_sign": "no"}, "the permittivity between fields of ±1 MV/cm normal to the film": {"r²SCAN+rVV10": 7.3, "PBEsol": 7.2, "LDA": 6.0, "methods_agree_on_the_sign": "yes"}, "the gap, in eV": {"r²SCAN+rVV10": -0.27, "PBEsol": -0.23, "LDA": -0.04, "HSE06": -0.28, "dielectric-dependent hybrid": -0.35, "methods_agree_on_the_sign": "yes"}}, "second_code": {"method": "PBEsol in Quantum ESPRESSO 7.5, with PseudoDojo's norm-conserving potentials at 100 Ry, on VASP's PBEsol structure and k-points. It has its own optical permittivity, Born charges and forces, with the ions free only along VASP's responses to fields. A negative inverse means that this structure is unstable there.", "1000_over_each_principal_static_permittivity": {"VASP": [5.1, 5.1, 27.9], "Quantum ESPRESSO": [5.9, 5.9, 28.9]}, "mean_optical_permittivity": {"VASP": 5.71, "Quantum ESPRESSO": 5.67}, "its_pressure_less_VASP's_GPa": 0.4}, "r²SCAN+rVV10_structure": {"cell_A": [[3.93, 3.93, 0.0], [3.93, -3.93, 0.0], [-1.965, -1.965, -10.754]], "fractional_positions": {"Ba": "0.1843 0.5000 0.3686; 0.0000 0.5000 0.0000; 0.6843 0.0000 0.3686; 0.3157 0.0000 0.6314; 0.5000 0.0000 0.0000; 0.8157 0.5000 0.6314", "Ti": "0.4051 0.5000 0.8101; 0.0949 0.0000 0.1899; 0.9051 0.0000 0.8101; 0.5949 0.5000 0.1899", "O": "0.1555 0.2500 0.8110; 0.1555 0.7500 0.8110; 0.3140 0.5000 0.6280; 0.3445 0.2500 0.1890; 0.6555 0.2500 0.8110; 0.1860 0.0000 0.3720; 0.8140 0.0000 0.6280; 0.0000 0.0000 0.0000; 0.3445 0.7500 0.1890; 0.6555 0.7500 0.8110; 0.8445 0.7500 0.1890; 0.8445 0.2500 0.1890; 0.6860 0.5000 0.3720; 0.5000 0.5000 0.0000"}}, "run_times": ["a search with the learned potential PET-MAD, 2 runs (24 atoms): 77 to 79 s each on 16 vCPUs (AMD EPYC).", "PBEsol permittivity and Born charges by perturbation theory in Quantum ESPRESSO (24 atoms): 3,016 s on 16 vCPUs (AMD EPYC).", "PBEsol forces on displaced atoms in Quantum ESPRESSO, 3 runs (24 atoms): 761 to 787 s each on 16 vCPUs (AMD EPYC)."]}